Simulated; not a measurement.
{"formula": "NiV3O8", "space_group": "P1", "property": "surface energy and band edges", "of": {"face": "(0 3 1)", "terminations": ["O, with VO at 0.11 Å and NiO at 0.22 Å beneath it as cut", "VO3, with VO at 0.16 Å beneath it as cut"]}, "method": {"name": "r²SCAN+U (U = 2.4 eV on Ni and 1 eV on V) on a slab", "program": "dft"}, "notes": ["The cut breaks 8.7 V–O (1.69 to 2.01 Å) and 2.9 Ni–O (1.98 to 2.12 Å) bonds per nm², for the two new faces together.", "The slab's two sides differ, so its energy and stress are their means, and any pair of numbers is in the order of the terminations.", "The slab is bare and stoichiometric. A learned potential (PET-OMat) chose its cut and starting positions, from which r²SCAN+U relaxed it, with its middle held.", "The remaining notes are on the crystal's structure and ground state.", "In our tests on oxides, the gap in r²SCAN with a U missed measured ones by 0.5 eV on average, and was about as often too wide as too narrow.", "r²SCAN+U can choose the wrong magnetic order, or give one to a crystal that really has none."], "caution": "Some of these results are doubtful; see the notes after them.", "structure": {"cell": {"a": 3.796, "b": 6.261, "c": 6.298, "alpha": 74.3, "beta": 89.87, "gamma": 72.44}, "sites": [["Ni", "1a", 0, 0, 0], ["V", "1a", 0.5795, 0.828, 0.396], ["V", "1a", 0.7534, 0.6079, 0.9815], ["V", "1a", 0.8797, 0.2129, 0.4138], ["O", "1a", 0.0441, 0.9005, 0.3517], ["O", "1a", 0.1702, 0.6491, 0.9855], ["O", "1a", 0.4182, 0.1525, 0.3794], ["O", "1a", 0.5441, 0.9052, 0.0588], ["O", "1a", 0.6432, 0.7034, 0.6805], ["O", "1a", 0.7376, 0.5183, 0.3314], ["O", "1a", 0.8484, 0.3159, 0.0434], ["O", "1a", 0.9219, 0.142, 0.6801]], "relaxed_in": "r²SCAN+U (U = 2.4 eV on Ni and 1 eV on V)", "starting_structure": "a calculated one from the Alexandria database", "slab": {"atoms": 216, "thickness_A": 17.9, "surface_cell": {"a": 7.59, "b": 18.24, "gamma": 83.9}}}, "values": {"mean_surface_energy_J_per_m2": null, "ionisation_energy_eV": null, "electron_affinity_eV": null}, "ground_state": {"method": "r²SCAN+U", "program": "dft", "energy_above_hull_meV_per_atom": 51, "magnetic_order": "ferromagnetic", "kind_of_order_is_decided_in_this_method": false}, "notes_on_the_results": {"notes": ["Those differ slightly, which adds to the error of any difference between the runs, and can by itself fail a check.", "The slab, or the cell that it's set against, may not have kept the crystal's state of spins and orbitals, since the slab has under a quarter of that cell's gap. So its figures are unreliable, and none is given as a value.", "In the slab's middle, the orbitals that have a U started from the crystal's own filling. Near its faces they went on from a thinner slab's, which had started from that too. The free atoms were slightly shaken. Some or all of the outer V ions ended in another filling than the crystal's. The outer ions' other fillings weren't searched, and one may lie lower.", "The remaining notes are on the crystal's structure and ground state.", "The crystal's relaxation began in space group Cm with 12 atoms in the primitive cell, and didn't keep that symmetry.", "The magnetic order is undecided, since the lowest states are too close to rank with confidence."], "on_the_method": {"known_error": "None applies, since it gives no value."}}, "run_times": {"this_property": ["The learned potential PET-OMat, first guess at the structure, which DFT may not use (24 atoms): 10 s on 4 vCPUs (AMD EPYC).", "The learned potential PET-OMat, screening and relaxations of candidate slabs, 8 runs: from 10 s (at most 96 atoms) to 6.8 min (at most 96 atoms, 1 face) on 16 vCPUs, summing to 35 min.", "r²SCAN+U single point, 25 runs (spin-polarised): from 26 s (24 atoms, 120 k-points) to 19 min (72 atoms, 81 k-points, cell with vacuum) on 16 vCPUs, summing to 2.3 h.", "r²SCAN+U single point, 6 runs (spin-polarised, cell with vacuum): from 18 min (216 atoms, 8 k-points) to 45 min (216 atoms, 24 k-points) on 32 vCPUs, summing to 3.1 h.", "r²SCAN+U single point, with its SCF unconverged (144 atoms, 15 k-points, spin-polarised, cell with vacuum): 3.5 h on 32 vCPUs (AMD EPYC).", "r²SCAN+U single point, out of memory, 2 runs (144 atoms, spin-polarised, cell with vacuum): 17 s (15 k-points) and 22 s (36 k-points) on 32 vCPUs.", "r²SCAN+U single point (144 atoms, 15 k-points, spin-polarised, cell with vacuum): 58 min on 32 vCPUs (AMD EPYC).", "r²SCAN+U single point, unfinished (144 atoms, 45 k-points, spin-polarised, cell with vacuum): 44 min on 32 vCPUs (AMD EPYC).", "r²SCAN+U relaxation in a fixed cell, 5 runs (spin-polarised): from 81 s (24 atoms, 120 k-points, 7 steps) to 28 min (144 atoms, 6 k-points, cell with vacuum, 18 steps) on 16 vCPUs (AMD EPYC), summing to 63 min.", "r²SCAN+U relaxation in a fixed cell, 3 runs (216 atoms, spin-polarised, cell with vacuum): from 25 min (10 k-points, 7 steps) to 43 min (6 k-points, 15 steps) on 32 vCPUs (AMD EPYC), summing to 1.8 h.", "r²SCAN+U single point with band energies (216 atoms, 24 k-points, bands at 11 k-points, spin-polarised, cell with vacuum): 50 min on 32 vCPUs (Intel Xeon).", "r²SCAN+U single point with band energies, 2 runs (spin-polarised): 15 s (12 atoms, 128 k-points, bands at 1 k-point) and 18 min (216 atoms, 8 k-points, bands at 11 k-points, cell with vacuum) on 16 vCPUs (AMD EPYC).", "r²SCAN+U single point with band energies (12 atoms, 72 k-points, bands at 1 k-point, spin-polarised): 22 s on 4 vCPUs (AMD EPYC).", "HSE06 single point with band energies (12 atoms, 72 k-points, bands at 5 k-points, spin-polarised): 62 s on 16 vCPUs (AMD EPYC).", "Together these used 418 vCPU-hours.", "These runs were for 9 cuts of its faces together."]}}